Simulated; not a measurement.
{"formula": "C12H14N2NiO8", "space_group": "P-1", "property": "magnetic ground state among collinear orders", "method": {"name": "r²SCAN+rVV10", "program": "dft", "known_error": "On insulators without a U in our tests, it told rightly whether a magnet has a net moment or is an antiferromagnet in 124 of 135, missed measured ordered moments by 0.4 μB on average, and gave an order to 9 of 22 that really have none. Its competing phases and elements may have used any of our builds. Put on one zero, their energies agreed within 0.13 meV per atom in nine of ten, but about one magnetic run in fifty ended in another state."}, "notes": ["The moments are spins alone, and a site's is that within a sphere whose radius is about 0.4 of its atom's shortest bond.", "A label such as N1 counts that element's sites, in the structure's order.", "Without a U, the gap in r²SCAN+rVV10 of a compound with moments on an open d shell can be several times too narrow."], "caution": "Some of these results are doubtful; see the notes after them.", "structure": {"cell": {"a": 6.738, "b": 10.047, "c": 10.347, "alpha": 99.7, "beta": 105.24, "gamma": 96.8}, "sites": [["N", "2i", 0.2121, 0.1115, 0.2868], ["N", "2i", 0.2106, 0.2553, 0.0958], ["H", "2i", -0.004, 0.3524, 0.4864], ["H", "2i", -0.0227, 0.4984, 0.2039], ["H", "2i", 0.169, 0.5734, 0.3284], ["H", "2i", 0.2058, 0.8051, 0.7187], ["H", "2i", 0.2034, 0.1046, 0.4834], ["H", "2i", 0.2363, 0.6778, 0.7914], ["H", "2i", 0.2377, 0.3666, 0.5556], ["H", "2i", 0.2195, 0.4456, 0.0476], ["H", "2i", 0.2561, 0.8509, 0.0497], ["H", "2i", 0.2694, 0.7306, 0.2409], ["H", "2i", 0.2899, 0.9676, 0.9115], ["H", "2i", 0.3301, 0.1255, 0.7571], ["H", "2i", 0.41, 0.6399, 0.5773], ["H", "2i", 0.4735, 0.5254, 0.6647], ["Ni", "2i", 0.1673, 0.3095, 0.2825], ["C", "2i", 0.2168, 0.0458, 0.3889], ["C", "2i", 0.2303, 0.0431, 0.1673], ["C", "2i", 0.2363, 0.3407, 0.0141], ["C", "2i", 0.2378, 0.1246, 0.0629], ["C", "2i", 0.2379, 0.9082, 0.3777], ["C", "2i", 0.2412, 0.8379, 0.495], ["C", "2i", 0.2471, 0.9049, 0.1472], ["C", "2i", 0.2514, 0.8371, 0.2534], ["C", "2i", 0.2773, 0.0743, 0.9398], ["C", "2i", 0.2866, 0.2999, 0.8929], ["C", "2i", 0.3004, 0.1628, 0.8535], ["C", "2i", 0.3265, 0.4041, 0.8106], ["O", "2i", 0.1334, 0.3737, 0.4717], ["O", "2i", 0.1276, 0.5011, 0.2448], ["O", "2i", 0.1606, 0.7551, 0.784], ["O", "2i", 0.2252, 0.7074, 0.4688], ["O", "2i", 0.2548, 0.9079, 0.6096], ["O", "2i", 0.2832, 0.5211, 0.8458], ["O", "2i", 0.3997, 0.3682, 0.7123], ["O", "2i", 0.4768, 0.3878, 0.3573]], "relaxed_in": "r²SCAN+rVV10", "starting_structure": "a measured one from the Crystallography Open Database"}, "values": {"magnetic_order": "ferromagnetic", "kind_of_order_is_decided_in_this_method": false, "net_moment_μB_per_formula_unit": 2.0, "magnetisation_T": 0.071, "site_moments_μB": {"N1": 0.04, "N2": 0.04, "Ni": 1.67}}, "ground_state": {"method": "r²SCAN+rVV10", "program": "dft", "energy_above_hull_meV_per_atom": 133}, "notes_on_the_results": {"notes": ["The lowest orders that were compared lie within 1 meV per magnetic atom of each other, so in this method the crystal would order only below about 10 K, if at all, unless other pairs of spins couple more strongly.", "Its volume ends 7% smaller than in the measured structure from which it began. The calculation leaves out thermal and zero-point expansion.", "The magnetic order is undecided, since the lowest states are too close to rank with confidence. One of them has opposed spins and no net moment, and the values are for another.", "This is the lowest state found from 17 collinear starts. With the full k-points, and relaxed only where that promised a gain, the best other state, in which the share of Ni–Ni pairs that are opposed is all at 5.88 Å, all at 6.45 Å, all at 7.45 Å and all at 7.52 Å, lies within 0.1 meV per Ni of it."]}}